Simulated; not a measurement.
{"formula": "Ta3N5", "space_group": "Cmcm", "property": "a dopant's or impurity's charge states, levels and formation energy", "of": {"defect": "Al on Ta's site", "site": ["Ta", "8f", 0, 0.1334, 0.56]}, "series": ["Guests on Ta's site in Ta3N5 (Cmcm)", "Al on Ta's site in different crystals"], "results": {"r²SCAN": {"method": {"name": "r²SCAN supercell at one k-point, searched from several starting structures in PBEsol, corrected for its size, and set against HSE06's band edges, with the energies of the states that are stable or nearly so from a larger supercell of 160 atoms", "program": "VASP 6.6.1 for the supercells and the alignment of the band edges, and our DFT code for the host's permittivities, gap in HSE06 and competing phases, with our own scripts for the search, the relaxations and the size correction", "known_error": "As it's run here, against 16 measured levels of s and p elements on a site (12 in Si or Ge), this method was 0.09 eV off on average, or 7% of the gap (34% at worst), where guessing mid-gap is 31% off. That passed our mark. It gave no value for 2 more. The tests of the method as it's run here weren't blind: the calculation, and our rules for which values count, were refined after results on those cases had been seen, though nothing was fitted to them. Formation energies were checked only for 8 interstitial 3d metals in Si, and were 0.43 eV (16%) from measured ones on average, and mostly too low.", "formation_energies": "They are VASP's, all raised by 0.13 eV, which is our DFT code's difference from it on single points at a charge of −2, each with its own elements. That is because VASP's PAW files here are lighter. At a charge of +2 the shifted energy still lies about 0.11 eV above our DFT code's."}, "values": {"host_band_gap_in_HSE06_eV": 2.27, "stable_charges": [2, -2], "transition_levels": [{"charges": "+2/-2", "above_valence_band_eV": 0.97, "below_conduction_band_eV": 1.3}], "formation_energy_with_fermi_level_at_valence_band_top_eV": {"+2": 1.59, "+1": 2.77, "0": 4.45, "-2": 5.49}, "formation_energy_with_fermi_level_in_mid_gap_eV": 3.21, "growth_for_these_energies": {"chemical_potentials_from_elements_at_0_K_eV": {"Al": -2.27, "Ta": -1.74}, "in_equilibrium_with": ["solid Ta₃N₄ (structure from our own calculations)", "solid AlN from the Materials Project"]}, "capture_of_a_carrier": {"charge_before": 1, "captures": "hole", "zero_phonon_line_eV": 1.19, "relaxation_energy_eV": 0.7, "mean_phonon_energy_meV": 82, "huang_rhys_factor": 8.5, "classical_barrier_to_nonradiative_capture_eV": 0.09, "emission_peak_if_radiative_eV": null, "emission_width_at_300_K_eV": null}}, "bader_charges": {"method": "Bader's partition of r²SCAN's density in our DFT code, on VASP's structures and spins, in units of e. They are usually much smaller than formal charges.", "by_the_cell's_charge": {"+2": {"guest": 2.54, "atom_that_it_replaces": 2.69, "nearest_neighbours": [{"element": "N", "count": 5, "mean_charge": -1.58, "in_the_perfect_crystal": -1.65}]}, "−2": {"guest": 2.54, "atom_that_it_replaces": 2.69, "nearest_neighbours": [{"element": "N", "count": 6, "mean_charge": -1.73, "in_the_perfect_crystal": -1.63}]}}}, "second_code": {"method": "Our DFT code repeated the stable states in r²SCAN as single points on VASP's structures and spins, with its own PAW files and its own energies of the elements. It then searched each for a lower electronic state, with the spin free and the atoms held. The structures, the band edges, any change in a larger supercell and any hydrogen-like estimate are taken from the first calculation, so those aren't checked.", "levels_above_valence_band": {"(+2/−2)": {"VASP_eV": 0.97, "dft_eV": 1.0, "difference_as_percent_of_the_gap": 1.2}}, "formation_energy_from_the_elements_in_mid_gap": {"VASP_eV": 2.55, "dft_eV": 2.68, "difference_as_percent": 5.2}, "search_by_charge": {"+2": "It found no state more than 0.05 eV lower.", "−2": "It found no state more than 0.05 eV lower."}}}, "HSE06": {"method": {"name": "HSE06 supercell at one k-point, with the atoms relaxed from where r²SCAN left them after a search in PBEsol, and corrected for its size, with r²SCAN's changes of energy in a larger supercell of 160 atoms", "program": "Our DFT code, after the semilocal runs in VASP 6.6.1, with our own scripts for the search, the relaxations and the size correction", "known_error": "As it's run here, against 18 measured levels of s and p elements on a site (13 in Si or Ge), this method was 0.08 eV off on average, or 9% of the gap (36% at worst), and mostly too high, where guessing mid-gap is 32% off. That passed our mark. The tests of the method as it's run here weren't blind: the calculation, and our rules for which values count, were refined after results on those cases had been seen, though nothing was fitted to them."}, "values": {"host_band_gap_eV": 2.27, "stable_charges": [2, -2], "transition_levels": [{"charges": "+2/-2", "above_valence_band_eV": 1.14, "below_conduction_band_eV": 1.13}]}}, "DD-RSH-CAM": {"method": {"name": "DD-RSH-CAM supercell at one k-point, with the atoms relaxed from where r²SCAN left them after a search in PBEsol, and corrected for its size, with r²SCAN's changes of energy in a larger supercell of 160 atoms", "program": "Our DFT code, after the semilocal runs in VASP 6.6.1, with our own scripts for the search, the relaxations and the size correction", "known_error": "As it's run here, against 16 measured levels of s and p elements on a site (13 in Si or Ge), this method was 0.10 eV off on average, or 10% of the gap (42% at worst), and mostly too high, where guessing mid-gap is 31% off. That passed our mark. It gave no value for 2 more. The tests of the method as it's run here weren't blind: the calculation, and our rules for which values count, were refined after results on those cases had been seen, though nothing was fitted to them."}, "values": {"host_band_gap_eV": 2.31, "stable_charges": [2, -2], "transition_levels": [{"charges": "+2/-2", "above_valence_band_eV": 1.23, "below_conduction_band_eV": 1.08}]}}}, "agreement": "The functionals r²SCAN, HSE06 and DD-RSH-CAM agree that this defect can turn positive (a donor level) or negative (an acceptor level), and that it is stable at a charge of +2 and −2. A level counts here however deep it is, and needn't dope the crystal. The one level that can be compared is (+2/−2): r²SCAN, HSE06 and DD-RSH-CAM put it 43%, 50% and 53% of the way up their gaps, and differ by 10% of the gap. These results aren't independent: the hybrids start from r²SCAN's structures and spins, or from each other's, and try no other charge, and r²SCAN takes HSE06's band edges.", "formation_energy_from_the_elements_in_mid_gap": {"about": "The guest comes from its element at 0 K, and any atom that it replaces returns to its own, so no compound limits their chemical potentials. The Fermi level is in the middle of HSE06's gap, and each method has its own lowest charge there. The elements have r²SCAN's structures and magnetic orders in each method, but for weak moments and moves worth under 0.05 eV, and any change that r²SCAN found in a larger supercell is added in each. Unless it's noted otherwise, the r²SCAN and rev-vdW-DF2 values are VASP's, shifted by our DFT code's difference from it on single points in r²SCAN. The HSE06 value comes from the same code and supercells as its levels, with no dispersion forces. The rev-vdW-DF2 value comes from single points in VASP on r²SCAN's structures and spins, at each charge within 0.5 eV of the lowest in r²SCAN. HSE06's and rev-vdW-DF2's formation energies haven't been checked against measurements. The charge in mid-gap is −2 in r²SCAN, +2 in HSE06, −2 in rev-vdW-DF2. HSE06's value rests on elemental Ta, and a hybrid is poorly suited to a metal with partly filled d bands.", "r²SCAN": {"program": "VASP, shifted towards our DFT code", "charge": -2, "energy_eV": 2.68}, "HSE06": {"program": "our DFT code", "charge": 2, "energy_eV": 2.91, "by_charge_with_fermi_level_at_valence_band_top_eV": {"+2": 0.64, "−2": 5.2}}, "rev-vdW-DF2": {"program": "VASP, shifted towards our DFT code", "charge": -2, "energy_eV": 2.27}, "agreement": {"on_the_sign": "they agree", "spread_eV": 0.64, "spread_as_percent_of_the_mean_size": 24}}, "explaining_quantities": {"about": "These are for the first supercell, and the charges that came out stable, except those whose energy is only an estimate. Each functional relaxes from the last one's structure, and stops once it's predicted to gain under 8 meV more (16 in r²SCAN, after its first step), so distances may be a few hundredths of an Å off its own minimum, or still the last one's. One k-point can split bonds that should be equal, by as much as 6% for a soft centre in a narrow gap, and so a splitting of that size doesn't show a real distortion. A guest's move off its site may be false too. Orbitals are Kohn–Sham ones at the supercell's one k-point, which misses the band edges, and count from that functional's own valence-band top with no correction for the cell's charge, so they aren't transition levels. The nearest atoms needn't all be bonded.", "host_band_edges_on_r²SCAN's_structure_with_the_mean_potentials_aligned": {"r²SCAN": {"valence_band_top_eV": 0.0, "conduction_band_bottom_eV": 1.58}, "HSE06": {"valence_band_top_eV": -0.42, "conduction_band_bottom_eV": 1.85}}, "host_static_permittivity_in_r²SCAN_principal_values": [33.6, 38.1, 57.0], "r²SCAN": {"moments_and_shares": "within VASP's atomic spheres", "nearest_atoms_of_the_replaced_atom_Å": {"N": [1.95, 2.03, 2.03, 2.04, 2.23, 2.26]}, "by_charge": {"+2": {"nearest_atoms_Å": {"N": [1.87, 1.89, 1.93, 1.93, 1.94, 2.66]}, "guest_off_its_site_Å": 0.6, "largest_move_of_a_host_atom_Å": 1.46, "the_cell's_moment_μB": 0, "highest_filled_orbital": {"eV": -0.26, "percent_on_the_guest": 0}, "lowest_empty_orbital": {"eV": 1.11, "percent_on_the_guest": 0}}, "-2": {"no_atom_moved_in_this_functional": true, "nearest_atoms_Å": {"N": [1.93, 1.98, 1.98, 2.02, 2.25, 2.33]}, "guest_off_its_site_Å": 0.03, "largest_move_of_a_host_atom_Å": 0.09, "the_cell's_moment_μB": 0, "highest_filled_orbital": {"eV": -0.13, "percent_on_the_guest": 0}, "lowest_empty_orbital": {"eV": 2.14, "percent_on_the_guest": 0}}}}, "HSE06": {"moments_and_shares": "Hirshfeld's and Voronoi's, in our DFT code", "nearest_atoms_of_the_replaced_atom_Å": {"N": [1.95, 2.03, 2.04, 2.04, 2.23, 2.25]}, "by_charge": {"+2": {"nearest_atoms_Å": {"N": [1.89, 1.9, 1.94, 1.94, 1.94, 2.66]}, "guest_off_its_site_Å": 0.61, "largest_move_of_a_host_atom_Å": 1.46, "the_cell's_moment_μB": 0, "highest_filled_orbital": {"eV": -0.28, "percent_on_the_guest": 0}, "lowest_empty_orbital": {"eV": 2.2, "percent_on_the_guest": 1}}, "-2": {"nearest_atoms_Å": {"N": [1.93, 1.99, 1.99, 2.02, 2.26, 2.34]}, "guest_off_its_site_Å": 0.02, "largest_move_of_a_host_atom_Å": 0.1, "the_cell's_moment_μB": 0, "highest_filled_orbital": {"eV": -0.17, "percent_on_the_guest": 1}, "lowest_empty_orbital": {"eV": 2.86, "percent_on_the_guest": 0}}}}, "DD-RSH-CAM": {"moments_and_shares": "Hirshfeld's and Voronoi's, in our DFT code", "nearest_atoms_of_the_replaced_atom_Å": {"N": [1.95, 2.03, 2.04, 2.04, 2.23, 2.25]}, "by_charge": {"+2": {"nearest_atoms_Å": {"N": [1.89, 1.9, 1.93, 1.94, 1.94, 2.65]}, "guest_off_its_site_Å": 0.6, "largest_move_of_a_host_atom_Å": 1.47, "the_cell's_moment_μB": 0, "highest_filled_orbital": {"eV": -0.28, "percent_on_the_guest": 0}, "lowest_empty_orbital": {"eV": 2.33, "percent_on_the_guest": 1}}, "-2": {"nearest_atoms_Å": {"N": [1.93, 1.99, 1.99, 2.02, 2.25, 2.34]}, "guest_off_its_site_Å": 0.02, "largest_move_of_a_host_atom_Å": 0.1, "the_cell's_moment_μB": 0, "highest_filled_orbital": {"eV": -0.17, "percent_on_the_guest": 1}, "lowest_empty_orbital": {"eV": 2.9, "percent_on_the_guest": 0}}}}}, "structure": {"host": {"relaxed_in": "r²SCAN", "relaxed_by": "our DFT code", "cell": {"a": 3.872, "b": 10.262, "c": 10.298}, "sites": [["Ta", "4c", 0, 0.1966, 0.25], ["Ta", "8f", 0, 0.1334, 0.56], ["N", "4c", 0, 0.763, 0.25], ["N", "8f", 0, 0.047, 0.1187], ["N", "8f", 0, 0.3079, 0.0741]], "starting_structure": "a measured one from the Crystallography Open Database"}, "defect_in_r²SCAN": {"supercell_vectors_Å": [[0.0, -10.262, 0.0], [0.0, 0.0, 10.298], [-9.681, -5.131, 0.0]], "the_16_nearest_atoms_from_the_guest_by_charge_Å": {"+2": [["N", 0.0, -1.68, -0.82], ["N", 0.0, 0.55, 1.81], ["N", -1.92, 0.06, 0.0], ["N", 1.92, 0.06, 0.0], ["N", 0.0, 1.15, -1.56], ["N", 0.0, -1.63, -2.1], ["Ta", -1.98, 1.19, 1.78], ["Ta", 2.0, 1.18, 1.78], ["Ta", -1.93, 1.81, -1.4], ["Ta", 1.94, 1.81, -1.4], ["N", 1.91, 2.73, 0.44], ["N", -1.93, 2.73, 0.44], ["Ta", -0.01, 0.16, -3.48], ["Ta", 0.0, -0.54, 3.65], ["Ta", 3.82, -0.57, -0.17], ["Ta", -3.82, -0.57, -0.18]], "-2": [["N", 0.01, -1.83, 0.6], ["N", -1.88, 0.59, 0.12], ["N", 1.89, 0.59, 0.11], ["N", 0.0, -0.84, -1.84], ["N", 0.01, 1.08, 1.97], ["N", 0.0, 1.86, -1.42], ["Ta", 0.0, -2.65, -1.23], ["Ta", -1.9, 1.73, 1.92], ["Ta", 1.92, 1.73, 1.91], ["Ta", -0.01, 0.63, -3.17], ["Ta", 1.91, 2.38, -1.24], ["Ta", -1.91, 2.38, -1.24], ["N", 0.01, -1.84, 3.3], ["Ta", -3.81, 0.02, -0.03], ["Ta", 0.01, -3.32, 1.88], ["Ta", 3.81, 0.02, -0.02]]}}}, "notes": {"on all the methods": ["Charges from +2 to −2 were calculated, in a supercell of 80 atoms whose images lie 10.3 Å apart. There, at one mean-value k-point, away from Γ, VASP relaxed 108 defect structures with PBEsol, and then, with r²SCAN, the best at each charge that the defect held. A relaxation stops, often at its first step in the second functional, once it is predicted to gain under 4 meV more in the first or 8 meV in the second (16 after its first step), and that gain is counted. One that runs out of steps may have up to 50 meV left. The size correction (after Kumagai and Oba) uses a static permittivity of 34 to 57 by axis. Of the structures in PBEsol, 28 began from random distortions on the reported site, at charges of +2, +1 and −2, and 21 of these came to no usable end. Where PBEsol left other forms near the best there, the lowest few were relaxed in r²SCAN too. Last, four in PBEsol began from the best structure of a nearby charge. That stage found no clearly lower state that is counted. Each of two sites of Ta had its own search through the charges. The numbers here are for the site Ta2, on which the defect costs least in r²SCAN, to within 0.05 eV, at a charge of +2.", "The levels on the other site are only for information, and are from r²SCAN's energies in the first supercell, counted from HSE06's valence-band top. On Ta1 it costs 0.01 eV more in mid-gap, and has (+4/+3) at 0.56 eV; (+3/−2) at 0.86 eV.", "This Al has no valence electron left to give once the defect's charge is −2, so at +2 the further holes are on the host's atoms.", "Only the nearest neighbours are listed, so longer bonds may be left out.", "An element's sites are numbered in the order in which the structure lists them.", "Every value leaves out spin–orbit coupling, which in r²SCAN hardly changes the host's gap.", "The host was relaxed with its symmetry kept. On a coarser k-mesh that both codes took, VASP's gap with the supercell's PAW files differs from our DFT code's in HSE06 by −0.074 eV (−3.2%), and in DD-RSH-CAM by −0.147 eV (−6.4%). The conduction-band bottom is set by our DFT code's gap, so depths below it from VASP's cells would change by as much against VASP's own.", "DD-RSH-CAM's share of exact exchange comes from the electronic permittivity in r²SCAN, and wasn't made self-consistent. Fitted to the screening in the random-phase approximation on r²SCAN's bands, its inverse range is 1.43 Å⁻¹.", "The search can still miss a lower structure. In 91 settled defects of a random sample, twelve further random starting structures at each charge that they held lowered the least energy at some Fermi level by over 0.1 eV in 11, in r²SCAN's first supercell. The median of those falls was 0.4 eV (17% of the gap), and the largest 1.9 eV. Counting unstable charges too, 27 of 424 states fell by over 0.1 eV. This record's values include no such further random structures.", "To scale any error here, 0.1 eV is 4.4% of this crystal's gap in HSE06. The tests and other runs of ours that the methods' notes cite mostly used earlier builds of the programs."], "on r²SCAN": ["Aligned by the mean electrostatic potential, HSE06's valence-band top lies 0.42 eV below r²SCAN's, and its conduction-band bottom 0.26 eV above r²SCAN's, whose gap is 1.58 eV with the supercell's settings. Unless it is said below, a deep level stays put while those edges move, so its depth changes by that edge's shift.", "With r²SCAN, VASP also relaxed the states that are stable or nearly so in a larger supercell, of 160 atoms whose images lie 12.9 Å apart, and corrected them likewise. That changed their energies by −0.02 eV at +2, 0.00 eV at +1, 0.00 eV at 0, +0.08 eV at −1 and +0.02 eV at −2. The results include those changes, while the structures and the relaxation that follows a capture are the first cell's. Any other charge takes the change of the nearest one that was repeated. Counting from the valence-band top, the first cell alone gave (+2/−2) at 0.96 eV.", "The level (+2/−2) takes more than one electron at once (negative U), and there the charge +1 lies 0.21 eV higher, 0 lies 0.91 eV higher and −1 lies 0.73 eV higher with its hole self-trapped (and its self-interaction taken out).", "At a charge of −2, it has 6 N at 1.93 to 2.33 Å, where Ta had 6 N at 1.95 to 2.26 Å. At a charge of +2, it has 5 N at 1.87 to 1.94 Å, where Ta had 6 N at 1.95 to 2.26 Å (of which 1 N is now 2.66 Å away), and lies 0.6 Å off the site, and one N atom has moved 1.5 Å off its site, and two N have formed a bond of 1.28 Å.", "By these energies the crystal can't form from N₂ at 1000 K and 1 bar (−1.03 eV for N), so the growth that needs the least of that gas is taken, whether or not it is the best.", "At a charge of +1 the defect can capture a hole from the valence-band top, which frees 1.19 eV. The atoms then move, by 2.1 amu^½ Å in mass-weighted distance, and give 0.70 eV to phonons, so the emission peaks at 0.49 eV. Of that relaxation, 0.15 eV is the correction for the cell's size, mostly for the ions' polarisation beyond it. The motion and its forces are only those within the cell. By the forces that set off that motion, the phonons' mean energy is 82 meV, and so the Huang–Rhys factor is 8.5. That makes the band 0.56 eV wide at half its height in the cold, and 0.59 eV at 300 K. The two states' parabolas cross 0.09 eV up, which is the classical barrier to capture without light. Any error in HSE06's gap passes into these energies. This capture is at the level (+2/+1), 1.19 eV above the valence-band top and 1.08 eV below the conduction-band bottom. That isn't among the levels above, since the state at a charge of +1 misses being stable by 0.21 eV where it comes nearest. In that state, with one unpaired electron and 75% of the atoms' spin on two N, it has 5 N at 1.84 to 1.95 Å, where Ta had 6 N at 1.95 to 2.26 Å (of which 1 N is now 2.63 Å away), and lies 0.5 Å off the site, and one N atom has moved 1.4 Å off its site, and two N have formed a bond of 1.36 Å. Stiff modes rule the phonons' mean energy, so the Huang–Rhys factor is a lower bound. By these energies so much of what the capture frees goes to phonons that it would hardly give light, so its peak and width are only for information. In our tests of an earlier version of this method in GaN, emission peaks were 0.15 to 0.9 eV too low, or 4 to 26% of its gap.", "With the Fermi level at the valence-band top, the formation energy is 5.24 eV at a charge of −1. By these runs that charge is never stable.", "The chemical potentials rest on energies at 0 K in r²SCAN, by our DFT code, of the elements, the host and any competing phases, each relaxed within its symmetry and searched for lower magnetic states in small cells. Those phases were picked from lists of known and predicted crystals by earlier calculations and learned potentials' estimates, so one may have been missed. Unmeasured cells that seem to be only the host with a little of the guest weren't counted.", "The potentials depend on a compound of which our lists have no measured structure. If it isn't really so stable, the defect would usually cost less."], "on HSE06": ["Our DFT code then relaxed the perfect cell and six of the defect's structures in HSE06, on the same lattice. The perfect cell's atoms moved by up to 0.01 Å, which gained 0.03 eV, and the defect's structures were given the same moves beforehand. The valence-band top and the gap of 2.27 eV are HSE06's by our DFT code for the crystal's own cell, whose atoms were relaxed likewise, but on a k-mesh and with its symmetry kept. That hardly changed the gap.", "At each structure's end our DFT code searched for a lower electronic state, with the net spin free. The atoms were held in that search, so it can miss a state that is lower only once they have moved. For the states that count it found none more than 0.03 eV lower.", "With r²SCAN, VASP also relaxed the states that are stable or nearly so in a larger supercell, of 160 atoms whose images lie 12.9 Å apart, and corrected them likewise. That changed their energies by −0.02 eV at +2, 0.00 eV at +1, 0.00 eV at 0, +0.08 eV at −1 and +0.02 eV at −2. HSE06 wasn't run in that cell, and its energies at those charges are given the same changes. Any other charge takes the change of the nearest one that was repeated.", "As the Fermi level rises through the gap, the defect's charge goes from +2 to −2. (+2/−2) lies 1.14 eV above the valence-band top and 1.13 eV below the conduction-band bottom. It takes more than one electron at once (negative U), and there the charge +1 lies 0.19 eV higher, 0 lies 0.85 eV higher and −1 lies 0.84 eV higher.", "Counting from the valence-band top, the study from r²SCAN's energies, in the same gap, has (+2/−2) at 0.97 eV.", "At a charge of −2, it has 6 N at 1.93 to 2.34 Å, where Ta had 6 N at 1.95 to 2.25 Å. At a charge of +2, it has 5 N at 1.89 to 1.94 Å, where Ta had 6 N at 1.95 to 2.25 Å (of which 1 N is now 2.66 Å away), and lies 0.6 Å off the site, and one N atom has moved 1.5 Å off its site, and two N have formed a bond of 1.25 Å.", "The defect's own relaxation in HSE06 gained 0.04 eV at +2, 0.01 eV at +1, 0.02 eV at 0, 0.25 eV at −1 and 0.01 eV at −2.", "The following capture's numbers are only for information, and aren't settled, since one of its two states isn't counted as stable. At a charge of +1 the defect can capture a hole from the valence-band top, which frees 1.33 eV. The atoms then move, by 2.4 amu^½ Å in mass-weighted distance, and give 0.89 eV to phonons, so the emission peaks at 0.43 eV. Of that relaxation, 0.16 eV is the correction for the cell's size, mostly for the ions' polarisation beyond it. The motion and its forces are only those within the cell. By the forces that set off that motion, the phonons' mean energy is 97 meV, and so the Huang–Rhys factor is 9.2. That makes the band 0.69 eV wide at half its height in the cold, and 0.71 eV at 300 K. The two states' parabolas cross 0.05 eV up, which is the classical barrier to capture without light. Any error in HSE06's gap passes into these energies. This capture is at the level (+2/+1), 1.33 eV above the valence-band top and 0.94 eV below the conduction-band bottom. That isn't among the levels above, since the state at a charge of +1 misses being stable by 0.19 eV where it comes nearest. In that state, with one unpaired electron and 71% of the atoms' spin on two N, it has 5 N at 1.84 to 1.96 Å, where Ta had 6 N at 1.95 to 2.25 Å (of which 1 N is now 2.63 Å away), and lies 0.5 Å off the site, and one N atom has moved 1.4 Å off its site, and two N have formed a bond of 1.34 Å."], "on DD-RSH-CAM": ["Our DFT code then relaxed the perfect cell and six of the defect's structures in DD-RSH-CAM, on the same lattice. The perfect cell's atoms moved by up to 0.01 Å, which gained 0.04 eV, and the defect's structures were given the same moves beforehand. The valence-band top and the gap of 2.31 eV are DD-RSH-CAM's by our DFT code for the crystal's own cell, whose atoms were relaxed likewise, but on a k-mesh and with its symmetry kept. That widened the gap by 0.01 eV. DD-RSH-CAM's share of exact exchange falls from 100% at short range to 11% at long range, which is the inverse of the crystal's electronic permittivity, and is half way between at 0.3 Å. Where a band edge is made of d levels whose shell isn't full, DD-RSH-CAM's gap can be far too wide: by 1 to 3 eV in the monoxides from MnO to NiO (Liu et al., 2020, J. Phys.: Condens. Matter 32, 015502). In our tests it is 0.7 eV too wide in TiO₂, whose shell is empty, and in LiCoO₂, whose cobalt has no moment, it is 6.5 eV where HSE06 gives 4.2.", "At each structure's end our DFT code searched for a lower electronic state, with the net spin free. The atoms were held in that search, so it can miss a state that is lower only once they have moved. For the states that count it found none more than 0.03 eV lower.", "With r²SCAN, VASP also relaxed the states that are stable or nearly so in a larger supercell, of 160 atoms whose images lie 12.9 Å apart, and corrected them likewise. That changed their energies by −0.02 eV at +2, 0.00 eV at +1, 0.00 eV at 0, +0.08 eV at −1 and +0.02 eV at −2. DD-RSH-CAM wasn't run in that cell, and its energies at those charges are given the same changes. Any other charge takes the change of the nearest one that was repeated.", "As the Fermi level rises through the gap, the defect's charge goes from +2 to −2. (+2/−2) lies 1.23 eV above the valence-band top and 1.08 eV below the conduction-band bottom. It takes more than one electron at once (negative U), and there the charge +1 lies 0.18 eV higher, 0 lies 0.85 eV higher and −1 lies 0.82 eV higher.", "Counting from the valence-band top, the study from r²SCAN's energies, in HSE06's gap of 2.3 eV, has (+2/−2) at 0.97 eV. That puts (+2/−2) 1.30 eV below HSE06's conduction-band bottom.", "At a charge of −2, it has 6 N at 1.93 to 2.34 Å, where Ta had 6 N at 1.94 to 2.25 Å. At a charge of +2, it has 5 N at 1.89 to 1.94 Å, where Ta had 6 N at 1.94 to 2.25 Å (of which 1 N is now 2.65 Å away), and lies 0.6 Å off the site, and one N atom has moved 1.5 Å off its site, and two N have formed a bond of 1.23 Å.", "The defect's own relaxation in DD-RSH-CAM gained 0.05 eV at +2, 0.02 eV at +1, 0.02 eV at 0, 0.28 eV at −1 and 0.01 eV at −2.", "The following capture's numbers are only for information, and aren't settled, since one of its two states isn't counted as stable. At a charge of +1 the defect can capture a hole from the valence-band top, which frees 1.42 eV. The atoms then move, by 2.4 amu^½ Å in mass-weighted distance, and give 0.90 eV to phonons, so the emission peaks at 0.51 eV. Of that relaxation, 0.15 eV is the correction for the cell's size, mostly for the ions' polarisation beyond it. The motion and its forces are only those within the cell. By the forces that set off that motion, the phonons' mean energy is 98 meV, and so the Huang–Rhys factor is 9.3. That makes the band 0.70 eV wide at half its height in the cold, and 0.72 eV at 300 K. The two states' parabolas cross 0.07 eV up, which is the classical barrier to capture without light. Any error in DD-RSH-CAM's gap passes into these energies. This capture is at the level (+2/+1), 1.42 eV above the valence-band top and 0.89 eV below the conduction-band bottom. That isn't among the levels above, since the state at a charge of +1 misses being stable by 0.18 eV where it comes nearest. In that state, with one unpaired electron and 72% of the atoms' spin on two N, it has 5 N at 1.84 to 1.96 Å, where Ta had 6 N at 1.94 to 2.25 Å (of which 1 N is now 2.63 Å away), and lies 0.5 Å off the site, and one N atom has moved 1.4 Å off its site, and two N have formed a bond of 1.34 Å."]}, "run_times": ["HSE06 single point, with a search for lower states, in our DFT code, 2 runs (80 atoms): 316 to 674 s each on 8 vCPUs (AMD EPYC, Intel Xeon).", "HSE06 relaxation, with a search for lower states, in our DFT code, 7 runs (80 atoms): 453 to 2,866 s each on 8 vCPUs (AMD EPYC, Intel Xeon).", "HSE06 band edges of the host in our DFT code (16 atoms): 33 s on 16 vCPUs (AMD EPYC).", "HSE06 relaxation of the host's own cell in our DFT code (16 atoms): 104 s on 8 vCPUs (AMD EPYC).", "HSE06 band edges of the host in our DFT code (16 atoms): 78 s on 8 vCPUs (AMD EPYC).", "DD-RSH-CAM single point, with a search for lower states, in our DFT code, 2 runs (80 atoms): 436 to 1,794 s each on 8 vCPUs (Intel Xeon).", "DD-RSH-CAM relaxation, with a search for lower states, in our DFT code, 7 runs (80 atoms): 1,071 to 4,833 s each on 8 vCPUs (AMD EPYC, Intel Xeon).", "DD-RSH-CAM band edges of the host in our DFT code (16 atoms): 43 s on 16 vCPUs (AMD EPYC).", "DD-RSH-CAM relaxation of the host's own cell in our DFT code (16 atoms): 138 s on 8 vCPUs (AMD EPYC).", "DD-RSH-CAM band edges of the host in our DFT code (16 atoms): 245 s on 8 vCPUs (Intel Xeon).", "HSE06 single point of a reference in our DFT code, 2 runs (1 atoms): 12 to 34 s each on 8 vCPUs (AMD EPYC).", "r²SCAN single point, with a search for lower states, in our DFT code, 3 runs (80 atoms): 65 to 132 s each on 8 vCPUs (AMD EPYC).", "r²SCAN single point of a reference in our DFT code, 2 runs (1 atoms): 3 to 5 s each on 8 vCPUs (AMD EPYC)."]}